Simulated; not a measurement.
{"formula": "FeRh5Ga6", "space_group": "Immm", "property": "altermagnetism and spin splitting", "method": {"name": "r²SCAN", "program": "dft", "known_error": "Its classing of a given order agreed with a second analysis for all 137 antiferromagnets in our tests, so it is as sure as the calculated order and structure."}, "notes": ["In the calculated order, spins are opposed in all of the Fe–Fe pairs at 4.23 Å and in none at 5.94 Å. The real crystal's pattern can be another.", "The remaining notes are on the crystal's structure and ground state.", "r²SCAN puts the magnetic metals Cr, Fe and Co too low in energy beside many of their compounds, so one that has been made can seem unstable, most of all where that element is among its competing phases.", "r²SCAN can give a metal moments that are too large, or that the real one lacks, and can choose the wrong order."], "structure": {"cell": {"a": 4.231, "b": 5.936, "c": 12.719}, "sites": [["Fe", "2a", 0, 0, 0], ["Rh", "2d", 0.5, 0, 0.5], ["Rh", "4i", 0, 0, 0.3362], ["Rh", "4j", 0.5, 0, 0.1729], ["Ga", "4h", 0, 0.2619, 0.5], ["Ga", "8l", 0, 0.2443, 0.1629]], "relaxed_in": "r²SCAN", "starting_structure": "a calculated one from the Alexandria database"}, "values": {"is_altermagnet": false, "largest_spin_moment_within_a_sphere_μB": 1.73}, "ground_state": {"method": "r²SCAN", "program": "dft", "energy_above_hull_meV_per_atom": 43, "magnetic_order": "antiferromagnetic"}, "notes_on_the_results": {"notes": ["It isn't an altermagnet, since a translation takes one spin's atoms to the other's, which makes the two spins' bands the same at every k-point. None of the orders that were searched is one."]}}